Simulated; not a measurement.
{"material": "amorphous Si₈₇Sr₁₃ oxide", "family": "silicate glasses and oxynitrides", "design": {"base": "Si", "second": "Sr", "second_percent": 13, "third": null, "third_percent": 0, "fourth": null, "fourth_percent": 0, "nitrogen": 0}, "nominal_atomic_percent": {"O": 65.16, "Si": 30.31, "Sr": 4.53}, "method": "One cell of this glass, which learned potentials quenched from the melt and DFT then relaxed. One cell's values scatter about the glass's. Springs kept the hot anions from pairing. So fast a quench leaves more disorder than a real glass has, and the composition may really crystallise or unmix. VASP then calculated the cells in r²SCAN+rVV10 at one k-point, without spin. A cell counts as relaxed if no force is over 0.15 eV/Å. A learned potential proposes how the ions follow a strain or a field, and directions in which it slides are pinned. That can leave one cell's modulus a fifth too high. The moduli are Voigt's averages, an upper bound. Neighbours are counted within 1.32 times the cation's usual distance to its three nearest anions, and their means are over the cations. The mean bond length averages each kind of bond's median. The formation energy is from the elements' crystals and molecules, whose runs had their own cutoff and k-meshes, with no correction. The electrons' responses are plain r²SCAN's. The spectrum is of independent electrons on a finer mesh, with the empty bands raised by HSE06's shift. Tauc's line is fitted where α is 30,000 to 200,000 per cm, and no gap is given where it ends well below the cells' lowest transitions. The index is at 633 nm, from ε∞ in a finite field, with that spectrum's dispersion.", "check_against_measurements": {"summary": "Against measurements on dense films and bulk glasses of oxides and oxynitrides, this method's mean error, and its root-mean-square error in a change, were: density 1% low and 5% (45 cases); Young's modulus 18% low and 21% (29 cases); index 1% high and 3% (34 cases); dielectric constant κ 3% low and 37% (76 cases); Tauc gap 13% low and 23% (31 cases, and 1 with no value). Over amorphous materials of all sorts, they were 1% high and 2% for 50 bond lengths, and 1% high and 13% for 53 coordination numbers. No formation energy or thermal conductivity was compared.", "properties": {"density": {"bar": "met", "least_change_taken_as_resolved": "12%"}, "Young's modulus": {"bar": "missed, with an error in a change of 21% (23% among films), against a bar of 11% and 64% for predicting no change", "least_change_taken_as_resolved": "26%"}, "refractive index": {"bar": "missed, with an error in a change of 4.1% among films, against a bar of 3.5% and 19% for predicting no change", "least_change_taken_as_resolved": "7%"}, "dielectric constant κ": {"bar": "missed, with an error in a change of 37% (45% among films), against a bar of 15% and 90% for predicting no change", "least_change_taken_as_resolved": "57%"}, "Tauc gap": {"bar": "missed, with an error in a change of 23%, against a bar of 9% and 39% for predicting no change", "least_change_taken_as_resolved": "26%"}, "mean bond length": {"bar": "missed, with an error in a change of 2.7% among films, against a bar of 2% and 22% for predicting no change", "least_change_taken_as_resolved": "4%"}, "mean coordination number": {"bar": "missed, with an error in a change of 13% (15% among films), against a bar of 10% and 69% for predicting no change", "least_change_taken_as_resolved": "17%"}}}, "atoms_in_the_cell": {"O": 65, "Si": 30, "Sr": 5}, "density_g_per_cm3": 2.614, "youngs_modulus_gpa": 61.697, "mean_coordination": 4.257, "mean_bond_length_angstrom": 1.812, "formation_energy_ev_per_atom": -3.003, "static_dielectric_constant": 5.323, "refractive_index": 1.516, "tauc_gap_ev": 6.7, "bulk_modulus_gpa": 34.659, "shear_modulus_gpa": 25.636, "electronic_dielectric_constant": 2.269, "hse06_gap_between_levels_at_gamma_ev": 5.509, "failures": [], "structure_from_the_learned_potential": {"cubic_cell_side_angstrom": 11.414, "positions_angstrom": {"O": [[2.796, 3.388, 5.287], [0.214, 2.595, 4.843], [0.055, 3.842, 9.934], [9.347, 5.809, 0.964], [5.167, 1.047, 9.494], [9.209, 9.104, 4.587], [7.144, 9.722, 1.206], [7.528, 2.614, 2.901], [3.573, 10.557, 8.671], [10.777, 9.915, 6.69], [10.27, 10.831, 11.37], [4.694, 3.551, 10.195], [10.055, 8.246, 0.42], [6.693, 7.537, 8.454], [6.793, 5.282, 2.717], [6.208, 2.184, 0.425], [8.546, 1.1, 1.202], [1.873, 8.633, 9.436], [6.017, 0.664, 2.451], [10.575, 3.447, 0.993], [9.422, 4.52, 3.204], [7.787, 11.411, 10.492], [10.836, 8.215, 8.574], [8.398, 6.642, 4.268], [3.663, 1.617, 0.235], [1.001, 1.82, 11.351], [7.872, 8.948, 10.17], [1.705, 11.241, 6.263], [11.018, 7.292, 3.945], [2.842, 3.489, 8.259], [0.247, 5.533, 2.171], [4.212, 6.933, 1.51], [3.579, 9.534, 5.572], [3.214, 9.218, 2.161], [5.757, 10.223, 4.316], [0.045, 6.278, 10.914], [2.172, 7.049, 3.327], [1.854, 3.232, 2.835], [3.517, 0.567, 4.618], [8.901, 6.641, 9.965], [8.072, 11.283, 3.839], [1.047, 6.075, 8.632], [7.492, 4.119, 4.971], [2.241, 10.937, 10.804], [1.58, 10.198, 3.873], [6.076, 10.263, 8.028], [5.477, 10.05, 10.553], [6.009, 8.457, 6.166], [9.903, 1.79, 10.474], [0.747, 9.516, 1.353], [2.194, 0.273, 1.821], [8.401, 9.197, 7.415], [1.005, 5.114, 4.652], [4.1, 5.744, 8.722], [4.675, 7.842, 3.92], [1.615, 7.822, 6.886], [6.403, 6.894, 10.989], [10.546, 0.147, 4.412], [9.024, 2.086, 5.22], [2.41, 4.928, 10.519], [9.902, 7.366, 6.329], [10.911, 1.086, 6.827], [6.421, 1.493, 4.914], [9.89, 10.061, 2.363], [0.885, 11.006, 8.611]], "Si": [[1.899, 10.144, 2.291], [11.097, 2.731, 11.056], [0.887, 5.229, 10.018], [7.651, 2.572, 4.543], [9.944, 6.765, 11.208], [4.994, 8.998, 5.029], [4.971, 2.09, 10.774], [7.088, 10.016, 11.092], [0.974, 7.707, 8.303], [6.505, 0.141, 3.926], [9.131, 0.563, 11.197], [0.312, 11.131, 7.094], [5.104, 10.84, 9.193], [7.961, 5.13, 3.732], [1.48, 3.523, 4.336], [2.104, 10.253, 9.357], [9.468, 10.5, 3.825], [7.112, 1.641, 1.676], [6.817, 8.866, 7.527], [10.256, 4.782, 1.85], [2.218, 0.855, 0.306], [7.443, 7.4, 9.919], [9.934, 8.668, 7.293], [3.529, 7.691, 2.697], [3.543, 4.396, 9.364], [2.619, 10.732, 5.006], [9.644, 7.55, 4.746], [0.77, 6.256, 3.512], [10.53, 1.528, 5.291], [10.582, 9.637, 1.002]], "Sr": [[3.921, 2.273, 3.008], [4.085, 7.278, 10.573], [3.423, 1.739, 6.848], [2.683, 5.624, 6.633], [6.637, 7.429, 1.925]]}}, "structure_relaxed_by_dft": {"cubic_cell_side_angstrom": 11.381, "positions_angstrom": {"O": [[2.801, 3.387, 5.252], [0.21, 2.599, 4.866], [0.054, 3.83, 9.899], [9.316, 5.762, 0.952], [5.158, 1.049, 9.465], [9.174, 9.088, 4.581], [7.107, 9.7, 1.214], [7.514, 2.595, 2.91], [3.562, 10.539, 8.619], [10.766, 9.878, 6.669], [10.229, 10.783, 11.314], [4.708, 3.568, 10.161], [10.011, 8.206, 0.443], [6.672, 7.506, 8.427], [6.77, 5.242, 2.694], [6.205, 2.189, 0.42], [8.528, 1.087, 1.2], [1.885, 8.598, 9.415], [5.983, 0.669, 2.442], [10.551, 3.41, 0.996], [9.4, 4.495, 3.21], [7.74, 11.378, 10.456], [10.818, 8.185, 8.561], [8.367, 6.628, 4.244], [3.655, 1.634, 0.225], [0.995, 1.796, 11.296], [7.843, 8.92, 10.14], [1.701, 11.239, 6.248], [10.981, 7.288, 3.92], [2.847, 3.477, 8.233], [0.246, 5.518, 2.157], [4.201, 6.887, 1.504], [3.566, 9.515, 5.581], [3.217, 9.196, 2.141], [5.729, 10.196, 4.309], [0.053, 6.262, 10.884], [2.159, 7.041, 3.309], [1.809, 3.219, 2.815], [3.51, 0.568, 4.581], [8.881, 6.614, 9.925], [8.038, 11.261, 3.836], [1.054, 6.049, 8.602], [7.462, 4.118, 4.972], [2.268, 10.892, 10.779], [1.57, 10.156, 3.866], [6.066, 10.237, 7.995], [5.443, 10.006, 10.516], [5.998, 8.42, 6.144], [9.859, 1.784, 10.424], [0.748, 9.484, 1.34], [2.186, 0.281, 1.82], [8.388, 9.17, 7.398], [0.993, 5.106, 4.641], [4.077, 5.758, 8.696], [4.651, 7.821, 3.912], [1.624, 7.8, 6.857], [6.385, 6.868, 10.97], [10.514, 0.163, 4.41], [8.984, 2.09, 5.244], [2.412, 4.904, 10.502], [9.878, 7.336, 6.311], [10.86, 1.086, 6.842], [6.382, 1.492, 4.923], [9.861, 10.05, 2.355], [0.878, 10.966, 8.603]], "Si": [[1.897, 10.116, 2.283], [11.061, 2.711, 11.011], [0.895, 5.211, 9.991], [7.618, 2.567, 4.551], [9.914, 6.734, 11.176], [4.973, 8.971, 5.023], [4.971, 2.102, 10.736], [7.051, 9.983, 11.064], [0.988, 7.681, 8.278], [6.469, 0.147, 3.92], [9.095, 0.555, 11.151], [0.314, 11.107, 7.085], [5.09, 10.811, 9.157], [7.934, 5.112, 3.721], [1.463, 3.514, 4.325], [2.109, 10.219, 9.328], [9.438, 10.484, 3.818], [7.095, 1.635, 1.675], [6.805, 8.836, 7.503], [10.23, 4.747, 1.848], [2.221, 0.852, 0.3], [7.42, 7.367, 9.892], [9.918, 8.638, 7.278], [3.52, 7.667, 2.68], [3.544, 4.396, 9.335], [2.606, 10.706, 4.996], [9.612, 7.536, 4.73], [0.763, 6.246, 3.498], [10.491, 1.533, 5.305], [10.548, 9.605, 0.997]], "Sr": [[3.888, 2.287, 2.969], [4.079, 7.284, 10.55], [3.482, 1.749, 6.804], [2.699, 5.601, 6.599], [6.62, 7.4, 1.93]]}}, "run_times": ["melt and quench on the learned potential PET-MAD-S 1.6 (with VASP's single points, to correct its pressure), 6 runs (98 to 101 atoms): 4,332 to 8,133 s each on 4 vCPUs (AMD EPYC, Intel Xeon).", "r²SCAN+rVV10 relaxation in VASP, 6 runs (98 to 101 atoms): 291 to 2,433 s each on 16 vCPUs (AMD EPYC).", "r²SCAN response to a field in VASP, 4 runs (98 to 101 atoms): 625 to 1,760 s each on 16 vCPUs (AMD EPYC, Intel Xeon).", "r²SCAN+rVV10 force constants in VASP, 4 runs (98 to 101 atoms): 450 to 749 s each on 16 vCPUs (AMD EPYC, Intel Xeon).", "r²SCAN+rVV10 elastic constants in VASP, 6 runs (98 to 101 atoms): 711 to 1,321 s each on 16 vCPUs (AMD EPYC, Intel Xeon).", "HSE06 levels in VASP, 4 runs (98 to 101 atoms): 166 to 218 s each on 16 vCPUs (AMD EPYC).", "r²SCAN optical spectrum in VASP, 4 runs (98 to 101 atoms): 502 to 785 s each on 16 vCPUs (AMD EPYC).", "r²SCAN response to a field in VASP (again, by damped steps, as the Born charges had missed their sum rule), 2 runs (98 to 101 atoms): 1,184 to 2,618 s each on 16 vCPUs (AMD EPYC, Intel Xeon)."]}